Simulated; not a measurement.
{"formula": "Cu3PSe4", "space_group": "I-42m", "property": "surface energy and band edges", "of": {"face": "(1 0 1)", "termination": "half a plane of Cu, with Se at 0.68 Å and Cu at 1.23 Å beneath it as cut"}, "method": {"name": "r²SCAN on a slab, with HSE06 for the band edges that are marked so", "program": "dft", "known_error": "In our tests on ten faces, ionisation energies were on average 0.4 eV off in HSE06 and 0.8 in r²SCAN, and up to 1.1 and 1.7 too low (MgO), and seven faces' affinities 0.3 and 0.4 eV off on average, and up to 0.9 and 1.2; the surface energy is untested."}, "notes": ["The cut leaves half of one plane on each side, and a face that ends in a whole plane can have very different values.", "The cut breaks 12.0 Cu–Se (2.38 to 2.43 Å) bonds per nm², for the two new faces together.", "The slab is bare and stoichiometric. A learned potential (PET-OMat) chose its cut and starting positions, from which r²SCAN relaxed it, with its middle held. A reconstruction may have been missed.", "The remaining notes are on the crystal's structure and ground state.", "r²SCAN puts Cu's and Ag's filled d levels too high, so such a compound's gap is typically 0.6 to 1.1 eV too narrow, and can close."], "caution": "Some of these results are doubtful; see the notes after them.", "values": {"surface_energy_J_per_m2": 0.36, "ionisation_energy_eV": 4.63, "electron_affinity_eV": 4.35, "ionisation_energy_hse06_eV": 5.07, "electron_affinity_hse06_eV": 4.12, "gap_at_face_eV": 0.28, "tensile_surface_stress_averaged_over_directions_N_per_m": -0.4, "outer_atoms_move_out_from_slab_middle_A": {"Cu": -1.14}}, "structure": {"cell": {"a": 5.497, "c": 10.826}, "sites": [["Cu", "2a", 0, 0, 0], ["Cu", "4d", 0, 0.5, 0.25], ["P", "2b", 0, 0, 0.5], ["Se", "8i", 0.239, 0.239, 0.3767]], "relaxed_in": "r²SCAN", "starting_structure": "a calculated one from the Open Quantum Materials Database", "slab": {"atoms": 80, "thickness_A": 24.5, "surface_cell": {"a": 5.5, "b": 12.14, "gamma": 90.0}}}, "ground_state": {"method": "r²SCAN", "program": "dft", "energy_above_hull_meV_per_atom": 0, "magnetic_order": "none"}, "notes_on_the_results": {"notes": ["Relaxing moves Cu atoms by up to 1.2 Å, so the values are of a face that has rearranged, and may no longer end as it was cut.", "Another cut of this face gives 0.34 J/m², as the mean of its two sides.", "Another cut of this face, which the learned potential puts about as low or lower, wasn't calculated to the end or failed a check."]}, "run_times": {"this_property": ["The learned potential PET-OMat, first guess at the structure, which DFT may not use (8 atoms): 10 s on 4 vCPUs (AMD EPYC).", "The learned potential PET-OMat, screening and relaxations of candidate slabs, 3 runs (at most 128 atoms): from 44 s (1 face) to 5.5 min (13 faces) on 16 vCPUs, summing to 7.5 min.", "r²SCAN single point, 14 runs (cell with vacuum): from 20 s (48 atoms, 6 k-points) to 2.2 min (80 atoms, 15 k-points) on 16 vCPUs (AMD EPYC), summing to 16 min.", "r²SCAN single point, 10 runs: from 23 s (24 atoms, 9 k-points, cell with vacuum) to 3.0 min (8 atoms, 1,260 k-points) on 4 vCPUs (AMD EPYC), summing to 11 min.", "r²SCAN relaxation in a fixed cell, 9 runs (cell with vacuum): from 22 s (24 atoms, 25 k-points, 4 steps) to 4.1 min (80 atoms, 12 k-points, 6 steps) on 16 vCPUs (AMD EPYC), summing to 14 min.", "HSE06 single point with band energies (8 atoms, 5×5×5 k-mesh, bands at 3 k-points): 42 s on 16 vCPUs (AMD EPYC).", "HSE06 single point (8 atoms, 5×5×5 k-mesh): 34 s on 16 vCPUs (AMD EPYC).", "r²SCAN single point with band energies, 2 runs (8 atoms, bands at 1 k-point): 11 s (5×5×5 k-mesh) and 13 s (147 k-points) on 4 vCPUs (AMD EPYC).", "r²SCAN single point with band energies, 3 runs (cell with vacuum): from 72 s (32 atoms, 36 k-points, bands at 28 k-points) to 4.3 min (80 atoms, 18 k-points, bands at 18 k-points) on 16 vCPUs, summing to 9.8 min.", "HSE06 single point, 4 runs (cell with vacuum): from 45 s (24 atoms, 9 k-points) to 3.8 min (48 atoms, 6 k-points) on 16 vCPUs (AMD EPYC), summing to 11 min.", "Together these used 17 vCPU-hours.", "These runs were for 5 cuts of its faces together."]}}